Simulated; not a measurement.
{"formula": "Tl2AuBr4", "space_group": "P4/mmm", "property": "band gap", "method": {"name": "HSE06, without phonons or spin–orbit coupling, but for the values that name the coupling", "program": "dft", "known_error": "We have no test on such magnets, and in our tests on 44 magnetic insulators of 3d metals HSE06 missed the measured gap by 0.7 eV on average."}, "notes": ["Whether the gap is direct is judged in the zone of the magnetic cell, which is twice as large as the crystal's primitive cell and folds its bands.", "That is with the moments along c, and is only an estimate, since a magnet's band edges may be other states in the two methods.", "The remaining notes are on the crystal's structure and ground state.", "r²SCAN+rVV10 can choose the wrong magnetic order, or give one to a crystal that really has none."], "structure": {"cell": {"a": 7.497, "c": 4.186}, "sites": [["Tl", "2e", 0, 0.5, 0.5], ["Au", "1a", 0, 0, 0], ["Br", "4j", 0.2424, 0.2424, 0]], "relaxed_in": "r²SCAN+rVV10", "starting_structure": "a calculated one from the Alexandria database"}, "values": {"band_gap_eV": 1.32, "gap_type": "indirect", "least_direct_gap_eV": 1.41, "band_gap_with_spin_orbit_eV": 1.31, "sizes_of_the_largest_moments_within_atomic_spheres_μB": {"Au": 0.37, "Br": 0.1}}, "ground_state": {"method": "r²SCAN+rVV10", "program": "dft", "energy_above_hull_meV_per_atom": 45, "band_gap_eV": 0.53, "band_gap_with_spin_orbit_eV": 0.52, "magnetic_order": "antiferromagnetic"}, "notes_on_the_results": {"notes": ["The gap with spin–orbit coupling is HSE06's, less the 0.01 eV that the coupling takes from the gap in r²SCAN+rVV10 on this structure.", "The coupling changes the ground state's gap by at most a third, and on average narrows its direct gaps by under a third of the least one, so the bands are taken not to be inverted by it."]}, "run_times": {"this_property": ["HSE06 single point with band energies (14 atoms, 3×3×3 k-mesh, bands at 5 k-points, spin-polarised): 94 s on 16 vCPUs (Intel Xeon)."]}}